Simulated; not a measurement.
{"formula": "Ni2Ir", "space_group": "P-3m1", "property": "magnetocrystalline anisotropy and orbital moments", "method": {"name": "r²SCAN with spin–orbit coupling, in the projected form, by second variation, summed by tetrahedra", "program": "dft", "known_error": "On 20 ferromagnetic metals in our tests, given their measured structures and orders, it had the measured easy direction for 16 and the anisotropy constant within a factor of two for 10, but another order can reverse its sign. r²SCAN has no unique form for spins that can tilt. On 60 random magnets with small cells, in the DFT code but with smearing, older PAW data and coarser k-meshes, the spin–orbit part in its multicollinear form, which we trust less, differed from the projected form's by a median of 21%, and had the other sign for 6. In the projected form, second variation came within 10% of self-consistent runs for 56 of the 58 of those that had both."}, "notes": ["The anisotropy field is 2K/M, the magnetic hardness is √(K/μ₀M²), and the bound on the energy product is for a coercivity as large as that field.", "With so heavy an element, second variation can be a third off a self-consistent result.", "The anisotropy is for 0 K, and includes the dipolar energy. We haven't tested the orbital moments against measurements.", "The remaining notes are on the crystal's structure and ground state.", "r²SCAN can give a metal moments that are too large, or that the real one lacks, and can choose the wrong order."], "values": {"anisotropy_constant_MJ_per_m3": 12.2, "anisotropy_energy_meV_per_magnetic_atom": 0.93, "easy_axis": "c", "direction_is_clear_of_the_k_point_error": true, "anisotropy_field_T": 45, "magnetic_hardness_parameter": 5.78, "bound_on_the_energy_product_kJ_per_m3": 91, "spin_magnetisation_T": 0.68, "orbital_moments_μB": {"spins along c": {"Ni": 0.065, "Ir": 0.02}, "spins along a": {"Ni": 0.041, "Ir": 0.089}}}, "structure": {"cell": {"a": 2.615, "c": 6.168}, "sites": [["Ni", "2d", "1/3", "2/3", 0.342], ["Ir", "1a", 0, 0, 0]], "relaxed_in": "r²SCAN", "starting_structure": "a calculated one from the Alexandria database"}, "ground_state": {"method": "r²SCAN", "program": "dft", "energy_above_hull_meV_per_atom": 65, "magnetic_order": "ferromagnetic"}, "notes_on_the_results": {"notes": ["Spin–orbit coupling is added to the collinear state by second variation. In r²SCAN the spin moments within atomic spheres are Ni 0.92, Ir 0.42 μB. The magnetic atoms are taken to be those of Ni and Ir.", "The easy axis is c. Spins at right angles to it, along a, cost 0.93 meV per magnetic atom more, so K = 12.18 MJ/m³, to within about 0.53 from the k-points and how they are summed.", "In meV per magnetic atom, the energy along a less that along c is made of +0.87 from spin–orbit coupling in second variation with smearing, +0.06 from removing the smearing and +0.00 from the dipolar fields between the atoms (without a sample's shape). Half the change in each element's spin–orbit energy is Ni +0.14, Ir +0.42. That splits what two elements cause together equally between them, and would add up to the first part if second order were exact. Here the shares add up to +0.56, which is far from it, so they are at best a rough guide to which element causes the anisotropy.", "Orbital moments are means over a site's atoms, projected on orthogonalised (Löwdin) atomic orbitals, in second variation, and positive where parallel to the atom's spin.", "The dipolar part is summed over the spin density of the run without spin–orbit coupling. It leaves out each atom's field on itself, taking an atom to be all the points that lie nearest to it.", "In its projected form, r²SCAN sees the spin density only along the direction that is being tested, so a tilt of the spins away from that direction has no exchange field.", "The finest k-mesh has 30,375 points. The directions' energies are summed on it by tetrahedra, which have no smearing but converge more slowly with the k-mesh. The density, the spin and orbital moments and the elements' shares have a Gaussian smearing of 0.1 eV. The PAW data and the cutoff, of 627 eV, are the defaults of the DFT code.", "The remaining notes are on the crystal's structure and ground state.", "Another structure of this formula, one from Alexandria in space group Cmcm, lies 19 meV per atom below the crystal."]}, "run_times": {"this_property": ["r²SCAN single point (3 atoms, 1,125 k-points, spin-polarised): 27 s on 4 vCPUs (Intel Xeon).", "NumPy and SciPy, dipolar sum over the spin density: 3 s on 4 vCPUs (Intel Xeon).", "r²SCAN single point with force-theorem magnetic anisotropy, continued from the converged state, 2 runs (3 atoms, 1,125 k-points, spin-polarised): 3.3 min (9,000-point k-mesh for the non-self-consistent bands) and 5.8 min (30,375-point k-mesh for the non-self-consistent bands) on 4 vCPUs (Intel Xeon).", "Together these used 39 vCPU-minutes."]}}